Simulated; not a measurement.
{"material": "amorphous ZrSiO₄", "defect": "interstitial Cl", "method": "These results are calculated by density functional theory, in the hybrid HSE06 unless a key names another functional. The film is modelled by 6 periodic cells, with no surface, which were chosen from 8 for a low energy, a wide gap and few dangling bonds. First the learned potential PET-MAD-S 1.6 quenched them from the melt at about 70 K/ps, with springs to keep hot anions from pairing. r²SCAN then aged each by keeping whichever of over 100 local disturbances lowered it, and r²SCAN+rVV10 relaxed it to zero stress. Plain r²SCAN then relaxed its atoms once more. Each site is a random hollow of a cell. The film only relaxes about the defect, and isn't melted or annealed with it, so an impurity that was there during growth may be bonded otherwise. The search can move the defect by a bond or more, and to another place at each charge. Our plane-wave PAW DFT code relaxed each charge at fixed volume and spin, first in r²SCAN (500 eV) from distorted starts and from the neighbouring charges' structures, and then in HSE06 (450 eV) from the best of those, at Γ. Spin–orbit coupling and zero-point motion are left out. Charged cells have Kumagai and Oba's correction, and vertical levels that of Gake et al., both in our own code, with the film's dielectric constants from perturbation theory in r²SCAN, at Γ in one to three of its cells.", "known_error": "In our tests, mostly on vacancies, H and main-group guests in oxides and nitrides, a site's thermodynamic level in HSE06 moved by 0.05 eV in VASP at the same structures (root mean square), by 0.2 in a cell four times as large, and by 0.2 with 60% more starts, which moved a mean of six sites by 0.1. Most hardly moved, and a few by 1 eV or more. Those starts moved HSE06's vertical levels by 0.4 eV, and formation energies in both HSE06 and r²SCAN by 0.2, apart from two sites in Si₃N₄. Where we compared them, HSE06's gaps of such cells lay from about 1.5 eV under measured ones (SiO₂ and AlN) to about 1 over (Nb₂O₅), so whether a level near an edge is in a real film's gap isn't settled.", "check_against_measurements": "In HSE06, eleven vertical levels in amorphous oxides were 0.9 eV from measured absorption, photoemission and detrapping energies (root mean square), which misses our bar of 0.6, though an absorption also has the attraction that these leave out. The error in a change was 1.2 eV, against 2.1 for predicting none. HSE06's thermodynamic levels in two silicate glasses failed against redox potentials in melts: under 80% of pairs were in order, and changes were worse than predicting none. A melt compensates each charge and these cells don't, and the errors follow the defect's charge, by about 1 eV for each unit.", "definitions": "A level is the Fermi level at which two relaxed charges are equal in energy, whatever barrier lies between them. A vertical level keeps the atoms of its first charge, and has no attraction between electron and hole. Each method's edges are its own highest filled and lowest empty levels of the same cell with nothing added. They can be tail states, and they and the film's own traps can lie on the miscoordinated atoms that a fast quench leaves. U is the level at which a charge gains an electron less that at which it loses one. It is given only at sites where every carrier is on or beside the defect, so its mean needn't be the difference of the mean levels. A carrier counts as spread if under about half of it lies in a sphere of 15 atoms' volume. So small a cell can't hold a shallow, hydrogen-like state. A state with no unpaired electron is spin-restricted. Each method has its own state of each charge, which is the lowest that it found, except that one with a spread carrier has to be 0.7 eV lower to count, and one with a carrier trapped elsewhere 0.5 eV. Charges that weren't tried can be lower, as the film itself can trap further carriers. A bond is any contact within 0.45 Å of the covalent radii's sum that no third atom bridges at over 80°. Formation energies have the Fermi level at the method's own valence edge, and exchange atoms with Cl₂ molecules. They leave out what the glass itself gained, where undoing the defect shows a gain. An atom's spin or share is that in its Voronoi cell.", "charges_tried": ["+1", "0", "−1"], "site": "3 of 6", "place_angstrom": [2.54, 10.78, 5.9], "the_host_cells_atoms_by_number_of_bonds_in_r2scan": {"O": {"2": 35, "3": 36, "4": 1}, "Si": {"4": 18}, "Zr": {"5": 2, "6": 12, "7": 4}}, "structure_before_relaxing_made_from_the_r2scan_host": {"lattice_angstrom": [[10.848, -0.002, -0.094], [0.002, 11.508, -0.171], [-0.094, -0.176, 11.243]], "positions_angstrom": {"O1": [0.78, 3.13, 5.16], "O2": [8.02, 4.83, 6.69], "O3": [3.99, 6.51, 6.01], "O4": [7.89, 0.67, 5.81], "O5": [2.69, 11.34, 8.39], "O6": [3.62, 6.67, 0.74], "O7": [9.21, 7.22, 9.17], "O8": [5.0, 9.96, 8.96], "O9": [8.06, 8.43, 2.76], "O10": [6.27, 6.5, 0.48], "O11": [8.39, 2.78, 8.98], "O12": [2.01, 3.77, 9.98], "O13": [9.93, 1.72, 6.6], "O14": [1.41, 6.09, 8.55], "O15": [4.26, 0.64, 5.85], "O16": [6.31, 8.15, 7.55], "O17": [3.59, 4.4, 3.79], "O18": [5.92, 10.49, 6.37], "O19": [2.33, 8.51, 7.72], "O20": [8.98, 3.4, 0.19], "O21": [10.34, 4.21, 2.33], "O22": [10.35, 4.62, 9.74], "O23": [9.97, 0.84, 4.06], "O24": [1.38, 7.99, 1.55], "O25": [10.65, 4.18, 7.25], "O26": [-0.04, 9.41, 8.21], "O27": [10.43, 7.43, 3.07], "O28": [1.72, 0.41, 10.93], "O29": [10.73, 1.99, 9.95], "O30": [5.35, 2.07, 4.16], "O31": [4.7, 7.31, 9.29], "O32": [9.02, 5.8, 1.0], "O33": [6.46, 0.85, 8.43], "O34": [1.26, 10.71, 3.89], "O35": [2.81, 1.86, 3.83], "O36": [6.04, 3.16, 10.44], "O37": [8.55, 5.71, 4.28], "O38": [10.49, 9.04, 5.04], "O39": [7.59, 8.79, 5.36], "O40": [4.85, 2.76, 1.59], "O41": [5.09, 6.25, 2.82], "O42": [9.86, 6.91, 6.44], "O43": [4.05, 2.05, 8.38], "O44": [5.1, 8.67, 1.5], "O45": [7.59, 5.12, 9.41], "O46": [1.25, 6.22, -0.11], "O47": [9.02, -0.09, 9.77], "O48": [3.81, 4.74, 8.21], "O49": [2.45, 8.43, 10.49], "O50": [1.62, 5.68, 3.09], "O51": [8.16, 10.02, 7.68], "O52": [7.44, 3.96, 2.23], "O53": [3.29, 8.52, 3.32], "O54": [0.8, 0.64, 2.0], "O55": [7.84, 10.41, 0.95], "O56": [4.06, 1.56, -0.35], "O57": [8.59, 3.05, 4.76], "O58": [6.32, 4.44, 4.81], "O59": [9.15, 1.08, 1.29], "O60": [1.45, 2.14, 7.64], "O61": [3.57, 10.86, 1.86], "O62": [10.12, 10.1, 2.32], "O63": [6.59, 1.1, 0.5], "O64": [7.26, 12.07, 2.9], "O65": [7.05, 8.5, 10.0], "O66": [6.07, 3.52, 7.81], "O67": [5.33, 10.14, 3.67], "O68": [1.95, 2.95, 1.56], "O69": [1.73, 7.52, 5.07], "O70": [9.23, 8.39, 0.35], "O71": [3.9, 3.2, 6.08], "O72": [0.03, 9.95, 10.64], "Si73": [4.3, 9.6, 2.57], "Si74": [7.0, 9.33, 6.71], "Si75": [9.64, 3.15, 10.04], "Si76": [2.3, 7.48, 0.33], "Si77": [6.91, 3.65, 9.17], "Si78": [5.07, 7.05, 1.38], "Si79": [0.38, 2.84, 6.69], "Si80": [5.72, 8.52, 9.04], "Si81": [8.79, 9.31, 1.65], "Si82": [0.07, 11.42, 3.08], "Si83": [4.45, 3.42, 7.59], "Si84": [8.87, 4.24, 1.58], "Si85": [7.67, 0.48, 1.53], "Si86": [1.13, 5.06, 9.76], "Si87": [9.09, 1.59, 5.17], "Si88": [3.94, 2.0, 4.99], "Si89": [7.89, 4.5, 5.12], "Si90": [5.47, 2.21, 0.18], "Zr91": [10.52, 0.35, 11.28], "Zr92": [8.9, 7.65, 4.44], "Zr93": [1.15, 8.77, 3.56], "Zr94": [3.38, 6.45, 4.18], "Zr95": [7.85, 6.7, 10.78], "Zr96": [2.25, 1.83, 9.44], "Zr97": [9.21, 9.27, 9.5], "Zr98": [0.13, 6.18, 1.83], "Zr99": [3.42, 6.66, 7.9], "Zr100": [1.64, 3.61, 3.38], "Zr101": [9.36, 5.58, 7.84], "Zr102": [8.28, 0.62, 8.04], "Zr103": [1.72, 9.8, 9.26], "Zr104": [4.66, 0.03, 7.9], "Zr105": [5.54, 4.06, 3.07], "Zr106": [2.9, 1.21, 1.49], "Zr107": [0.54, 8.17, 6.65], "Zr108": [6.13, 11.68, 4.51], "Cl109": [2.54, 10.78, 5.9]}}, "gap_in_hse06_ev": 5.61, "gap_in_r2scan_ev": 4.39, "levels": [{"charges": "+1/0", "above_valence_edge_in_hse06_ev": 2.37, "below_conduction_edge_in_hse06_ev": 3.24, "above_valence_edge_in_r2scan_ev": 1.35}, {"charges": "0/−1", "above_valence_edge_in_hse06_ev": 1.44, "below_conduction_edge_in_hse06_ev": 4.17, "above_valence_edge_in_r2scan_ev": 0.65}, {"charges": "+1/−1", "above_valence_edge_in_hse06_ev": 1.91, "below_conduction_edge_in_hse06_ev": 3.7, "above_valence_edge_in_r2scan_ev": 1.0}], "vertical_levels": [{"from_charge": "+1", "to_charge": "0", "above_valence_edge_in_hse06_ev": 5.6, "below_conduction_edge_in_hse06_ev": 0.01}, {"from_charge": "0", "to_charge": "+1", "above_valence_edge_in_hse06_ev": -0.34, "below_conduction_edge_in_hse06_ev": 5.94, "notes_on_hse06": ["Here it lies within the valence band."]}, {"from_charge": "0", "to_charge": "−1", "above_valence_edge_in_hse06_ev": 3.51, "below_conduction_edge_in_hse06_ev": 2.1}, {"from_charge": "−1", "to_charge": "0", "above_valence_edge_in_hse06_ev": -0.02, "below_conduction_edge_in_hse06_ev": 5.63, "notes_on_hse06": ["Here it lies within the valence band."]}], "u_by_charge_in_hse06_ev": {"0": -0.93}, "states_in_hse06": [{"charge": "+1", "unpaired_electrons": 0, "carriers": "on or beside the defect", "lowest_of_the_charges_tried_at_fermi_levels": "below 1.91 eV", "formation_energy_in_hse06_ev": -1.33, "formation_energy_in_r2scan_ev": -0.7, "correction_included_in_hse06_ev": 0.3, "bonds_of_the_added_Cl": "O at 1.66 Å", "new_bonds_between_anions": ["O34–Cl109 at 1.66 Å"], "unpaired_electrons_tried_in_either_method": [0, 2], "starts": {"HSE06": 1, "r²SCAN": 16}, "largest_force_ev_per_angstrom": 0.038, "relaxed_positions_of_atoms_that_moved_over_0.15_angstrom": {"O3": [3.8, 6.48, 5.99], "O9": [7.98, 8.32, 2.67], "O20": [9.11, 3.22, 0.27], "O34": [1.06, 10.89, 3.81], "O38": [10.4, 9.06, 4.85], "O55": [7.69, 10.37, 1.0], "O59": [9.28, 0.77, 1.58], "O63": [6.74, 1.22, 0.57], "O69": [1.65, 7.61, 4.92], "Si82": [-0.43, 11.64, 2.73], "Zr93": [1.03, 8.79, 3.41], "Zr107": [0.51, 8.33, 6.5], "Cl109": [1.4, 11.16, 5.41]}}, {"charge": "0", "unpaired_electrons": 1, "carriers": "on or beside the defect", "formation_energy_in_hse06_ev": 1.04, "formation_energy_in_r2scan_ev": 0.65, "bonds_of_the_added_Cl": "Zr at 2.74 Å", "atoms_with_most_spin": [{"atom": "Cl109", "spin": 0.62}, {"atom": "O34", "spin": 0.27, "from_the_added_atom_angstrom": 2.3, "bonds": "Si at 1.64, Zr at 2.02 Å"}], "other_minima": [{"uncorrected_energy_over_this_in_hse06_ev": 0.26, "unpaired_electrons": 1}], "unpaired_electrons_tried_in_either_method": [1], "starts": {"HSE06": 2, "r²SCAN": 23}, "largest_force_ev_per_angstrom": 0.018, "relaxed_positions_of_atoms_that_moved_over_0.15_angstrom": {"O34": [1.2, 10.76, 3.74], "O38": [10.42, 9.07, 4.84], "O42": [9.97, 7.04, 6.44], "O55": [7.68, 10.4, 0.99], "Si82": [-0.07, 11.46, 2.98], "Zr101": [9.49, 5.66, 7.79], "Zr107": [0.56, 8.41, 6.52], "Cl109": [1.61, 10.88, 5.98]}}, {"charge": "−1", "unpaired_electrons": 0, "lowest_of_the_charges_tried_at_fermi_levels": "above 1.91 eV", "formation_energy_in_hse06_ev": 2.49, "formation_energy_in_r2scan_ev": 1.3, "correction_included_in_hse06_ev": 0.0, "bonds_of_the_added_Cl": "Zr at 2.59, Zr at 2.77, Zr at 3.21 Å", "unpaired_electrons_tried_in_either_method": [0], "starts": {"HSE06": 1, "r²SCAN": 14}, "largest_force_ev_per_angstrom": 0.03, "relaxed_positions_of_atoms_that_moved_over_0.15_angstrom": {"O5": [2.85, 11.32, 8.56], "O7": [9.05, 7.11, 9.2], "O13": [9.89, 1.89, 6.61], "O25": [10.74, 4.32, 7.2], "O26": [-0.03, 8.72, 8.53], "O38": [10.39, 9.05, 4.84], "Zr107": [0.5, 8.41, 6.56], "Cl109": [0.42, 10.96, 7.04]}}]}